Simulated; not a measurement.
{"formula": "Ca(OH)2", "space_group": "P-3m1", "property": "the elastic constants, and the bulk, shear and Young's moduli", "method": {"name": "small strains, starting from the crystal as relaxed in r²SCAN+D3", "program": "our DFT code", "run_in": "r²SCAN+D3", "as_run": ["Our DFT code strained the relaxed crystal, in r²SCAN+D3."], "by_quantity": ["bulk modulus: r²SCAN+D3, Hill's mean"], "in_general": "The cell is strained slightly along each independent direction, its atoms are relaxed, and the elastic constants are read from the stresses, in the ground state's own method and magnetic order. The moduli are Hill's means for a dense polycrystal at 0 K. They say how a perfect crystal gives at first, and nothing of when it yields or breaks. Our DFT code, VASP or ABINIT gives the forces and stresses, and our own scripts fit the constants to them. Outside our DFT code they also relax the atoms, and they correct VASP's stress for its cutoff."}, "notes": ["Our DFT code strained the relaxed crystal, in r²SCAN+D3."], "structure": {"cell": {"a": 3.567, "c": 4.766}, "sites": [["Ca", "1a", 0, 0, 0], ["O", "2d", "1/3", "2/3", 0.24], ["H", "2d", "1/3", "2/3", 0.4419]], "relaxed_in": "r²SCAN+D3", "starting_structure": "a measured one from the Crystallography Open Database"}, "values": {"bulk_modulus_in_GPa": 43, "shear_modulus_in_GPa": 25, "Young's_modulus_in_GPa": 63}, "notes_on_the_results": {"notes": ["Elastic constants in GPa (atoms relaxed under strains of about 1%, x along a and y in the plane of a and b): C₁₁ = 113, C₁₂ = 36.6, C₁₃ = 15.7, C₃₃ = 54.6, C₄₄ = 14.9, C₁₄ = −1.5.", "A polycrystal, by Hill's mean: bulk modulus 42.7 GPa, shear modulus 25.1 GPa, Young's modulus 62.9 GPa, Poisson's ratio 0.25."]}, "run_times": {"this_calculation": ["Our DFT code, r²SCAN+D3 relaxation in a fixed cell for the elastic constants, 5 runs (5 atoms, 384 k-points): from 3 s (1 step) to 14 s (5 steps) on 4 vCPUs (Intel Xeon), summing to 58 s."]}}